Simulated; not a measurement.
{"formula": "ZrAl7", "space_group": "Fm-3m", "property": "relaxed structure and formation energy", "method": {"name": "r²SCAN", "program": "dft", "known_error": "On alloys and other crystals with few anions or none in our tests, it missed measured formation enthalpies by 0.05 eV per atom and volumes by 1.5% on average. Its competing phases and elements may have used any of our builds. Put on one zero, their energies agreed within 0.13 meV per atom in nine of ten, but about one magnetic run in fifty ended in another state."}, "notes": ["A learned potential took the relaxation's first steps, and DFT finished it. No distortion of lower symmetry was looked for, except any that an order of spins or orbitals brings, so the crystal may be unstable against one.", "The hull is built from a list of measured and predicted phases of these elements, in the same method. Most of those were relaxed by a learned potential and then loosely by DFT, which in a few left the potential's cell as it was.", "In our tests the cohesive energies of 22 transition metals missed by 0.4 eV per atom on average, and a compound carries its elements' errors in proportion.", "The states at the Fermi level are averaged over about 0.1 eV.", "A label such as Al1 counts that element's sites, in the structure's order.", "The formation energy is relative to ω-Zr (lower in r²SCAN than its usual form) and fcc Al.", "Our list of phases has no other structure of this formula, so none was compared."], "structure": {"cell": {"a": 8.134}, "sites": [["Zr", "4a", 0, 0, 0], ["Al", "4b", 0.5, 0.5, 0.5], ["Al", "24d", 0, 0.25, 0.25]], "relaxed_in": "r²SCAN", "before_relaxation": {"source": "a calculated one from the Alexandria database", "space_group": "Fm-3m", "cell": {"a": 8.2}, "sites": [["Zr", "4a", 0, 0, 0], ["Al", "4b", 0.5, 0.5, 0.5], ["Al", "24d", 0, 0.25, 0.25]]}}, "values": {"formation_energy_eV_per_atom": -0.174, "energy_above_hull_meV_per_atom": 88, "cohesive_energy_eV_per_atom": 4.03, "band_gap_eV": 0.0, "states_at_fermi_level_per_eV_per_atom": 0.54, "unenhanced_sommerfeld_coefficient_mJ_per_K2_per_mol_of_atoms": 1.28, "density_g_per_cm3": 3.46, "volume_Å3_per_atom": 16.82, "magnetic_order": "none", "dimensions_of_bonding": 3, "is_polar": false, "nearest_neighbours_Å": {"Al–Al": 2.88, "Zr–Al": 2.88}, "neighbours": {"Zr": "12 Al at 2.88 Å [cuboctahedron]", "Al1": "12 Al at 2.88 Å [cuboctahedron]", "Al2": "2 Zr at 2.88 Å and 10 Al at 2.88 Å [cuboctahedron]"}, "lowest_mixture_of_other_formulas": [{"formula": "ZrAl3", "space_group": "I4/mmm", "share_of_atoms": 0.5, "formation_energy_eV_per_atom": -0.525, "structure_is_from": "the Materials Project"}, {"formula": "Al", "share_of_atoms": 0.5}], "energy_above_that_mixture_meV_per_atom": 88}, "notes_on_the_results": {"notes": ["No lower state came from starting with parallel or opposed spins."]}, "run_times": {"relaxation_and_ground_state": ["The learned potential PET-MAD, first guess at the structure, which DFT may not use (8 atoms): 12 s on 4 vCPUs (AMD EPYC).", "r²SCAN single point, 6 runs: from 3 s (8 atoms, 6×6×6 k-mesh, spin-polarised, light settings) to 6 s (16 atoms, 108 k-points, spin-polarised, light settings) on 4 vCPUs, summing to 26 s.", "r²SCAN relaxation, 2 runs (8 atoms): 6 s (7×7×7 k-mesh, 5 steps) and 7 s (9×9×9 k-mesh, 4 steps) on 4 vCPUs (AMD EPYC).", "r²SCAN single point with band energies (8 atoms, 7×7×7 k-mesh, bands at 72 k-points): 4 s on 4 vCPUs (Intel Xeon).", "Together these used 3.7 vCPU-minutes."]}}